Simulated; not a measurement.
{"step": "HCOOH* → HCO* + OH*", "covered_by": "CH2CHCHCH2*, 2 in the cell, or 2.0 a nm²", "face": "Ru(0001)", "about": "Part of a network of reactions for the thermal atomic layer deposition of Ru on itself. The slab was cut from the crystal at rev-vdW-DF2's lattice (a = 2.711, c = 4.276 Å), and is 6.4 Å thick, with its lowest 50% of atoms held. In rev-vdW-DF2's tests of this slab with Cl, CO and an adatom, a finer k-mesh than the energies' moved an energy of adsorption by up to 0.01 eV (0.5%), a wider cell (where the site was the same) by 0.01 eV (0.6%), and more held layers by 0.07 eV (3.3%), where the percentages are of those energies' mean size.", "method": "Plane-wave PAW DFT in our DFT code. rev-vdW-DF2 made the structures and vibrations, from starts that learned potentials proposed, and r²SCAN+rVV10, optB88-vdW and RPBE are single points on those structures. optB88-vdW is close kin to rev-vdW-DF2, so their agreement shows little. RPBE has no dispersion, so it binds large fragments too weakly, to the slab and to each other. A star marks what is adsorbed. Energies are electronic, with no zero-point energy unless they say so. PET-MAD ran with D3 dispersion. The slab is Ru64, with its lowest 32 atoms held, in a cell of 1.02 nm² by 22.5 Å, with a dipole correction. Its k-mesh is 2×2 shifted for structures and 3×3 shifted for energies, which are extrapolated from a Gaussian smearing of 0.2 eV. Each energy had a search for lower electronic states. rev-vdW-DF2's also tested for a magnet, and the other methods have spin only where it found one. In a bond or a structure the slab's atoms are marked (s) and the layer's (l), and z is from the slab's highest atom under the layer alone. Atoms count as bonded within 1.22 times the sum of their covalent radii plus 0.1 Å, and hollows of different stacking aren't told apart. Wavenumbers are with the slab held still, so by the reduced mass the stretch of a bond to one of its atoms is too low, by up to about half where that atom is much the lighter. The layer is held still too, so the stretch of a heavy atom's bond to one of its light atoms can be several times too low. The layer's copies are spectators, and whatever the equation names is added to them. Every structure has that same count, which stay whole on the slab but are arranged anew, and its energy is taken against the layer alone, as its own search arranged it, which needn't be the lowest way. What is added can squeeze the spectators into the rest of a small cell, which can cost more than on a wide face at this coverage. Only a metal atom that is added, bare or in a complex, may bond to spectators, and not if one of its ligands is their like. Any other bond to one counts as another species, and so as another step. Whether such a layer would form, or last at a process's temperature, isn't tested here. Each reactant and product is at its lowest found, in a cell of its own with the whole layer.", "the_layer_alone_in_rev-vdW-DF2": {"copies_by_their_bonds": {"C to 1 Ru (×2); C to 2 Ru; C to 3 Ru": 2}}, "search": "The learned potential PET-MAD began 18 scans and 40 guesses with the bonds half made, tried tops in 64 further arrangements of the spectators, and refined the lowest. DFT tried 3 of its lowest paths, and a lower one may exist. Moves between sites, of the spectators too, are taken to be faster than the step.", "known_errors": ["Against 15 barriers of small molecules on Ru, Rh, Ir and NiAl, derived from measurements (three are those of functionals that match molecular beams, one of them RPBE), the mean absolute error was 0.41 eV (46% of the mean size) in rev-vdW-DF2, 0.50 (55%) in r²SCAN+rVV10, 0.35 (39%) in optB88-vdW and 0.16 (18%) in RPBE. On average rev-vdW-DF2 put the 7 from the gas 0.56 eV (77%) too low, the 5 splittings on the surface 0.29 eV (31%) too low and the 3 recombinations 0.28 eV (22%) too high. In rev-vdW-DF2, 29 differences between them of over 0.2 eV (0.87 on average) were 58% off, and 86% had the right sign. So rev-vdW-DF2 missed our pass mark (0.2 eV and 25%, with differences under 50% off and 85% right in sign). RPBE met it. Trends between faces are barely tested. No measured case had a halogen, a precursor or a large ligand, or was on Mo or a silicide.", "That check is of clean faces. Among spectators only two values were checked, water's binding among O on Ru and CO's barrier to burning among O on Rh (with 0.44 of a layer, against the measured 0.5), and the mean absolute error was 0.18 eV (20% of the mean size) in rev-vdW-DF2, 0.33 (37%) in r²SCAN+rVV10, 0.18 (21%) in optB88-vdW and 0.27 (30%) in RPBE. These are too few for a pass.", "A lower arrangement may exist. A fragment that is no step's reactant has seldom had such a start.", "Of 161 random states and tops on covered faces, a search twice as long from another seed found one lower by over 0.1 eV for 29 (18%), by 1.12 eV at most, and only a higher one for 25. It found one for 1 of the 2 that had none.", "In 14 random cases with no spin in the narrower cells, VASP's r²SCAN+rVV10 gave the saddles' heights over their two ends within 0.008 eV of this program's on average (1.0% of their mean size), and 0.04 eV at worst."], "outcome": "The top is a saddle that was converged on DFT's forces, with a negative curvature along its mode. DFT relaxations from its two sides gave the structures before and after it. Those could stop at 0.05 eV/Å, so either may be a shelf and no true minimum.", "top_above_the_reactants_eV": {"covered": {"rev-vdW-DF2": 0.33, "r²SCAN+rVV10": 0.29, "optB88-vdW": 0.34, "RPBE": 0.56, "range": "0.27 eV, 71% of their mean size (0.05 eV without RPBE)"}, "clean": {"rev-vdW-DF2": 0.26, "r²SCAN+rVV10": 0.23, "optB88-vdW": 0.25, "RPBE": 0.57}}, "top_above_the_free_molecule_eV": {"covered": {"rev-vdW-DF2": -0.51, "r²SCAN+rVV10": -0.69, "optB88-vdW": -0.61, "RPBE": 0.51, "range": "1.20 eV, 207% of their mean size (0.18 eV without RPBE)", "signs": "differ, but only by RPBE's"}, "clean": {"rev-vdW-DF2": -0.58, "r²SCAN+rVV10": -0.79, "optB88-vdW": -0.61, "RPBE": 0.38}}, "top_above_the_products_eV": {"covered": {"rev-vdW-DF2": 0.8, "r²SCAN+rVV10": 0.9, "optB88-vdW": 0.8, "RPBE": 0.66, "range": "0.24 eV, 30% of their mean size (0.10 eV without RPBE)"}}, "reaction_energy_eV": {"covered": {"rev-vdW-DF2": -0.48, "r²SCAN+rVV10": -0.61, "optB88-vdW": -0.46, "RPBE": -0.09, "range": "0.52 eV, 127% of their mean size (0.15 eV without RPBE)", "signs": "agree"}}, "rise_of_the_top_from_the_clean_face_eV": {"rev-vdW-DF2": 0.07, "r²SCAN+rVV10": 0.1, "optB88-vdW": 0.0, "RPBE": 0.13, "range": "0.13 eV, of values near zero (0.10 eV without RPBE)", "signs": "too near zero to tell"}, "rates": {"about": "By transition-state theory, at kT/h over the highest in free energy of the top and the two sides, with no tunnelling, diffusion or count of equivalent paths. Where two fragments meet, a constant is per site, and is to be multiplied by both coverages. The adsorbate's atoms vibrate harmonically on a rigid slab, with imaginary modes and those under 50 cm⁻¹ raised to that, which understates the entropy of what is loosely bound. They leave out the layer's own vibrations and the entropy of its arrangements.", "°C": [200, 300, 400], "forward": {"rev-vdW-DF2_zero_point_change_to_the_top_eV": -0.04, "rev-vdW-DF2_prefactor_over_the_top_at_300_°C_per_s": "1.6e+12", "log10_rate_constant_per_s": {"rev-vdW-DF2": [9.1, 9.7, 10.1], "r²SCAN+rVV10": [9.5, 10.0, 10.4], "optB88-vdW": [8.9, 9.5, 10.0], "RPBE": [6.5, 7.6, 8.3], "range": [3.0, 2.4, 2.1], "range_without_RPBE": [0.6, 0.5, 0.4]}}, "backward": {"rev-vdW-DF2_zero_point_change_to_the_top_eV": 0.05, "rev-vdW-DF2_prefactor_over_the_top_at_300_°C_per_s": "1.4e+12", "log10_rate_constant_per_s": {"rev-vdW-DF2": [3.1, 4.7, 5.8], "r²SCAN+rVV10": [2.1, 3.9, 5.1], "optB88-vdW": [3.2, 4.7, 5.8], "RPBE": [4.7, 6.0, 6.9], "range": [2.6, 2.1, 1.8], "range_without_RPBE": [1.1, 0.8, 0.7]}}, "from_the_gas": {"about": "Of an ideal gas that is trapped at every collision, and then either leaves or takes this step, on 15 sites a nm². It assumes a free way to where the path begins, which may be a ready hole in the layer, so the real chance may be orders of magnitude lower.", "collisions_per_site_and_s_at_10_Pa": [12000.0, 11000.0, 10000.0], "log10_chance_per_collision_if_the_way_in_is_free": {"rev-vdW-DF2": [0.0, -0.3, -0.6], "r²SCAN+rVV10": [0.0, 0.0, -0.1], "optB88-vdW": [0.0, 0.0, -0.2], "RPBE": [-9.9, -8.9, -8.1], "range": [9.9, 8.9, 8.0], "range_without_RPBE": [0.0, 0.3, 0.5]}}}, "in_rev-vdW-DF2": {"apart": {"HCOOH*": "O to 1 Ru", "HCO*": "C to 2 Ru; O to 1 Ru", "OH*": "O to 3 Ru"}, "along_the_path": {"before": {"eV_against_the_top_on_the_structures_mesh": -0.15, "parting_C2–O4_Å": 1.52, "bonded": "O to 1 Ru (×2); C to 1 Ru"}, "top": {"eV_against_the_top_on_the_structures_mesh": 0.0, "parting_C2–O4_Å": 1.94, "bonded": "O to 1 Ru (×2); C to 1 Ru"}, "after": {"eV_against_the_top_on_the_structures_mesh": -0.65, "parting_C2–O4_Å": 3.74, "bonded": "O to 1 Ru; C to 1 Ru; O to 2 Ru"}}, "at_the_top": {"bonds_to_the_slab_Å": {"O1–Ru(s)": [2.11], "C2–Ru(s)": [2.09], "O4–Ru(s)": [2.1]}, "own_bonds_Å": {"O1–C2": 1.29, "C2–H3": 1.11, "O4–H5": 0.98}, "bader_charge_e": -0.82, "bader_charges_e": {"O1": -1.08, "C2": 0.68, "H3": 0.04, "O4": -0.97, "H5": 0.51}, "work_function_eV": {"the_layer_alone": 3.98, "with_it": 4.03}, "wavenumbers_cm-1": "275i 116 154 208 366 378 401 503 640 721 922 1184 1255 2854 3581", "to_the_nearest_spectators_Å": ["O1–H(l) 2.44", "O4–C(l) 3.46"], "structure_Å": "O1 0.00 0.00 1.98; C2 -1.23 0.38 1.91; H3 -1.82 0.32 2.85; O4 -0.96 2.30 2.05; H5 -1.82 2.69 2.30; Ru(s) 0.53 0.16 -0.06; Ru(s) -2.13 0.20 0.03; Ru(s) -0.84 2.55 -0.03; H(l) 2.24 0.80 2.55; C(l) 1.99 4.09 1.78"}}, "doubts": ["The barrier to getting through the layer from the gas has no estimate here, and may be what limits this step.", "Some of these results are doubtful; see the notes after them."], "notes_on_the_results": {"doubts": ["In rev-vdW-DF2 1 of 5 starts of HCO* didn't stay as they were. The lowest of those became CO* + H*, 0.80 eV below the given state, which may be short-lived."]}, "run_times": ["a search for a fragment's layers with the learned potential PET-MAD (124 atoms): 1,649 s on 16 vCPUs (AMD EPYC).", "anneals by molecular dynamics, and relaxations with a learned potential, and not DFT (84 atoms): 85 s on one shared H100.", "relaxations with a learned potential, and not DFT (84 atoms): 1 s on one shared H100.", "rev-vdW-DF2 relaxation of a slab in our DFT code, 4 runs (84 atoms): 66 to 121 s each on 16 vCPUs (AMD EPYC).", "rev-vdW-DF2 single point on a slab in our DFT code, with a search for lower electronic states, 4 runs (84 to 89 atoms): 41 to 842 s each on 16 vCPUs (AMD EPYC, Intel Xeon).", "a search for a fragment's poses with the learned potential PET-MAD (69 atoms): 489 s on 16 vCPUs (AMD EPYC).", "a search for a step's saddles with the learned potential PET-MAD, 2 runs (69 to 89 atoms): 925 to 1,644 s each on 16 vCPUs (AMD EPYC, Intel Xeon).", "a search for a fragment's poses among spectators with the learned potential PET-MAD (89 atoms): 289 s on 16 vCPUs (AMD EPYC).", "rev-vdW-DF2 search for a saddle and its ends in our DFT code, with the learned potential PET-MAD choosing the steps (89 atoms): 3,089 s on 16 vCPUs (Intel Xeon).", "r²SCAN+rVV10 single point on a slab in our DFT code, with a search for lower electronic states, 2 runs (84 to 89 atoms): 189 to 284 s each on 16 vCPUs (AMD EPYC, Intel Xeon).", "optB88-vdW single point on a slab in our DFT code, with a search for lower electronic states, 2 runs (84 to 89 atoms): 52 to 76 s each on 16 vCPUs (AMD EPYC).", "RPBE single point on a slab in our DFT code, with a search for lower electronic states, 2 runs (84 to 89 atoms): 52 to 71 s each on 16 vCPUs (Intel Xeon).", "rev-vdW-DF2 force constants of an adsorbate by finite differences in our DFT code (89 atoms): 354 s on 16 vCPUs (AMD EPYC)."]}